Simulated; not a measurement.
{"formula": "LiCoO2", "space_group": "R-3m", "property": "relaxed structure and ground state", "method": {"name": "AM05", "program": "VASP 6.6.1", "in_general": "The crystal is relaxed with density functional theory in VASP, a plane-wave PAW code, using AM05, a GGA functional, with spin. DFT starts from a learned potential's guess (PET-MAD or PET-OMat) where that lies near the starting structure, and from the starting structure too where the guess goes far. A few collinear magnetic orders are tried wherever a moment survives, and the relaxation keeps the starting symmetry unless such an order lowers it. All this is at 0 K, for perfectly ordered crystals, without zero-point energy, spin–orbit coupling, a Hubbard U or long-range dispersion forces. VASP gives the energies, forces and stresses, and our own optimiser moves the atoms and the cell, with the stress corrected for the finite cutoff."}, "values": {"volume_Å3_per_atom": 7.94, "density_g_per_cm3": 5.12, "band_gap_eV": 0.94, "least_direct_gap_eV": 0.99, "magnetic_order": "none"}, "structure": {"cell": {"a": 2.818, "c": 13.854}, "sites": [["Li", "3a", 0, 0, 0], ["Co", "3b", 0, 0, 0.5], ["O", "6c", 0, 0, 0.2386]], "relaxed_in": "AM05", "starting_structure": "a measured one from the Crystallography Open Database", "before_relaxation": {"space_group": "R-3m", "cell": {"a": 2.815, "c": 14.052}, "sites": [["Li", "3a", 0, 0, 0], ["Co", "3b", 0, 0, 0.5], ["O", "6c", 0, 0, 0.2397]]}}, "measured": ["Measured at 298 K: a = 2.815 Å and c = 14.052 Å (Lin et al., Crystal Growth & Design, 2012; COD 4505482). The relaxed volume is 1.2% smaller. In the measured cell, the relaxed fractional coordinates put every atom within 0.02 Å of its measured place."], "notes_on_the_results": {"notes": ["Relaxed LiCoO₂: space group R-3m, 4 atoms in the primitive cell, 7.94 Å³ per atom, 5.12 g/cm³", "Neighbours: Li has 6 O at 2.09 Å [LiO₆ octahedron, angles 85 to 95°]. Co has 6 O at 1.91 Å [CoO₆ octahedron, angles 85 to 95°]. O has 3 Co at 1.91 Å and 3 Li at 2.09 Å. The shortest Li–Li distance is 2.82 Å, Co–Co 2.82 Å and Li–Co 2.82 Å.", "Elemental O couldn't be calculated in AM05, so there is no formation energy.", "Magnetism: no moments. No lower state came from starting with parallel or opposed spins.", "Band gap (AM05): 0.94 eV, indirect, from a point near k = (0.19, 0, 1.23) to a point near k = (0.27, 0, 1.07). At their nearest, the two edges' k-points lie 0.24 Å⁻¹ apart. The least direct gap is 0.99 eV, at a point near k = (0.25, 0, 1.07). Here k is in the reciprocal axes of the conventional cell."]}, "run_times": {"this_calculation": ["VASP, AM05 single point, 8 runs: from 7 s (4 atoms, 256 k-points, light settings) to 5.8 min (4 atoms, 392 k-points, spin-polarised, light settings) on 16 vCPUs, summing to 11 min.", "The learned potential PET-OMat, finite-difference Hessian to precondition DFT's relaxation, 2 runs (4 atoms): 8 s each on 4 vCPUs (AMD EPYC).", "VASP, AM05 relaxation, 2 runs (4 atoms, 3 steps): 24 s (196 k-points) and 27 s (256 k-points) on 16 vCPUs.", "VASP, AM05 single point with band energies (4 atoms, 784 k-points, bands at 450 k-points): 37 s on 16 vCPUs (AMD EPYC).", "Together these used 3.4 vCPU-hours."]}}